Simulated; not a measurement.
{"formula": "YTe3", "space_group": "Cmcm", "property": "relaxed structure and ground state", "method": {"name": "vdW-DF-cx", "program": "VASP 6.6.1", "in_general": "The crystal is relaxed with density functional theory in VASP, a plane-wave PAW code, using vdW-DF-cx, a nonlocal van der Waals functional, with spin. DFT starts from a learned potential's guess (PET-MAD or PET-OMat) where that lies near the starting structure, and from the starting structure too where the guess goes far. A few collinear magnetic orders are tried wherever a moment survives, and the relaxation keeps the starting symmetry unless such an order lowers it. All this is at 0 K, for perfectly ordered crystals, without zero-point energy, spin–orbit coupling or a Hubbard U. VASP gives the energies, forces and stresses, and our own optimiser moves the atoms and the cell, with the stress corrected for the finite cutoff."}, "structure": {"cell": {"a": 4.297, "b": 25.334, "c": 4.304}, "sites": [["Y", "4c", 0, 0.1691, 0.25], ["Te", "4c", 0, 0.2943, 0.25], ["Te", "4c", 0, 0.5712, 0.25], ["Te", "4c", 0, 0.9288, 0.25]], "relaxed_in": "vdW-DF-cx", "starting_structure": "a calculated one from the Materials Project", "before_relaxation": {"space_group": "Cmcm", "cell": {"a": 4.337, "b": 26.363, "c": 4.338}, "sites": [["Y", "4c", 0, 0.1716, 0.25], ["Te", "4c", 0, 0.2932, 0.25], ["Te", "4c", 0, 0.5756, 0.25], ["Te", "4c", 0, 0.9244, 0.25]]}}, "values": {"volume_Å3_per_atom": 29.28, "density_g_per_cm3": 6.69, "formation_energy_eV_per_atom": -0.973, "band_gap_eV": 0.0, "magnetic_order": "none"}, "notes_on_the_results": {"notes": ["Relaxed YTe₃: space group Cmcm, 8 atoms in the primitive cell, 29.28 Å³ per atom, 6.69 g/cm³", "Neighbours: Y has 9 Te at 3.17 to 3.29 Å. Te1 has 5 Y (1 at 3.17 and 4 at 3.18 Å). Te2 has 4 Te at 3.04 Å and 2 Y at 3.28 Å. Te3 has 4 Te at 3.04 Å and 2 Y at 3.29 Å.", "The strongest bonds, judged by their lengths, form layers, and the shortest contact between those is Te–Te at 4.20 Å.", "Formation energy: −0.973 eV per atom, from hcp Y (space group P6_3/mmc) and trigonal Te (space group P3_121).", "Magnetism: no moments. No lower state came from starting with parallel spins.", "Band gap (vdW-DF-cx): none, so it is a metal. The density of states at the Fermi level, averaged over about 0.1 eV, is 0.24 per eV per atom."]}, "run_times": {"this_calculation": ["VASP, vdW-DF-cx single point, 3 runs (8 atoms, light settings): from 27 s (96 k-points) to 1.8 min (96 k-points, spin-polarised) on 16 vCPUs, summing to 3.4 min.", "The learned potential PET-OMat, finite-difference Hessian to precondition DFT's relaxation, 2 runs (8 atoms): 7 to 8 s each on 4 vCPUs (AMD EPYC).", "VASP, vdW-DF-cx relaxation, 2 runs (8 atoms): 5.5 min (96 k-points, 9 steps) and 8.4 min (196 k-points, 6 steps) on 16 vCPUs (AMD EPYC).", "VASP, vdW-DF-cx single point with band energies (8 atoms, 196 k-points, bands at 116 k-points): 2.4 min on 16 vCPUs (AMD EPYC).", "Together these used 5.3 vCPU-hours."]}}